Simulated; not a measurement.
{"material": "amorphous Hf₅₃Al₂₇Si₂₀ oxide", "nominal_atomic_percent": {"Al": 9.42, "Hf": 18.5, "O": 65.1, "Si": 6.98}, "how_its_cells_were_made": "The learned potential PET-MAD-S 1.6 cooled 6 melts of about 102 atoms (starting temperature 4000 to 4200 K) at 89 to 93 K/ps, with its pressure corrected to DFT's, to 45% of their starting temperature, and then to 300 K in a few ps. VASP, in r²SCAN+rVV10 without spin, then relaxed each glass's atoms and volume at 0 K. Springs kept the hot anions from pairing. So fast a quench leaves more disorder than a real glass has, and the composition may really crystallise or unmix.", "cell": "Number 1 of 6. One cell's values scatter about the glass's.", "atoms_in_the_cell": {"Al": 10, "Hf": 19, "O": 67, "Si": 7}, "structure": {"method": "A learned potential's quench, last relaxed in r²SCAN+rVV10 by our DFT code.", "cubic_cell_side_angstrom": 10.804, "positions_angstrom": {"Al": [[9.94, 7.03, 0.4], [10.7, 5.3, 8.46], [3.97, 1.39, 7.69], [8.43, 1.44, 4.66], [2.55, 3.89, 9.19], [7.16, 1.47, 7.4], [9.48, 3.53, 5.88], [6.41, 6.76, 3.98], [10.55, 2.55, 2.88], [9.31, 1.45, 9.88]], "Hf": [[5.62, 4.32, 8.04], [4.28, 10.1, 10.34], [3.2, 6.83, 9.21], [1.31, 5.87, 2.91], [4.13, 7.03, 2.05], [8.12, 4.75, 10.3], [0.79, 2.1, 7.3], [1.84, 8.89, 1.22], [1.43, 1.54, 0.61], [9.82, 10.39, 1.75], [4.5, 6.8, 6.16], [0.34, 10.59, 4.76], [1.0, 7.01, 5.94], [7.24, 7.61, 1.2], [4.55, 4.33, 3.84], [1.02, 10.1, 8.93], [8.66, 9.74, 7.25], [8.53, 4.84, 3.1], [8.23, 6.4, 6.76]], "O": [[5.61, 2.25, 7.91], [3.36, 6.51, 0.26], [4.82, 8.42, 9.29], [9.01, 3.06, 3.94], [10.57, 6.9, 4.05], [0.28, 10.13, 0.11], [9.2, 0.09, 5.72], [3.97, 4.79, 9.0], [8.11, 2.43, 6.27], [5.05, 3.37, 2.11], [5.66, 0.75, 10.52], [6.68, 10.63, 6.82], [1.68, 2.1, 2.61], [6.64, 0.07, 2.12], [8.92, 8.15, 5.76], [6.73, 1.5, 4.2], [4.23, 0.92, 3.03], [2.66, 2.68, 7.81], [7.57, 5.01, 8.14], [4.3, 0.59, 6.22], [6.62, 4.96, 3.77], [0.87, 8.85, 5.41], [5.8, 5.81, 1.41], [7.59, 3.87, 1.46], [2.12, 8.56, 9.72], [5.65, 9.99, 4.41], [0.85, 10.05, 2.58], [2.1, 0.61, 4.64], [3.9, 8.87, 1.14], [9.01, 3.14, 9.87], [5.95, 7.93, 2.67], [8.39, 0.44, 0.27], [2.66, 0.03, 0.51], [3.15, 5.16, 2.58], [8.42, 0.74, 8.44], [6.61, 6.89, 5.72], [1.84, 5.64, 4.84], [5.36, 6.5, 8.07], [1.54, 5.33, 8.96], [9.4, 9.33, 3.49], [3.4, 2.91, 4.5], [9.06, 8.51, 0.92], [8.13, 7.02, 3.43], [8.71, 5.99, 1.2], [10.33, 1.74, 1.19], [9.83, 0.92, 3.44], [4.76, 8.74, 6.46], [0.66, 7.1, 1.15], [0.92, 0.19, 7.03], [0.07, 2.4, 5.48], [10.34, 6.46, 7.2], [0.28, 1.33, 9.32], [10.67, 4.36, 2.62], [10.2, 9.22, 8.35], [6.14, 4.05, 10.28], [7.44, 8.16, 8.01], [4.91, 4.71, 6.2], [2.22, 3.07, 10.62], [9.75, 6.01, 9.75], [2.69, 7.04, 7.11], [8.88, 5.12, 5.37], [3.3, 0.18, 8.79], [6.56, 9.26, 0.15], [6.95, 6.81, 10.13], [10.37, 3.81, 7.53], [4.58, 6.49, 4.17], [2.37, 7.69, 2.82]], "Si": [[5.3, 10.17, 5.98], [6.84, 0.01, 0.53], [9.31, 7.91, 4.18], [5.76, 0.49, 3.43], [5.99, 4.18, 1.13], [2.89, 1.61, 3.7], [6.22, 7.63, 8.94]]}}, "density": {"method": "The volume that VASP's r²SCAN+rVV10 gave after the learned potential's quench.", "known_error": "It was 4% from the measured density (root mean square) in 45 oxide glasses and dense films.", "g_per_cm3": 6.49}, "thermal_conductivity": {"method": "Calculated by the harmonic theory of Allen and Feldman, in r²SCAN+rVV10 without spin, by our plane-wave PAW DFT code. That relaxed the cell's atoms again at its volume, to 0.003 eV/Å, and found its force constants by perturbation theory, at 500 eV and Γ. They were interpolated to 4×4×4 wavevectors, with the long-ranged forces of the Born charges. A mode's diffusivity sums its couplings to the others by the heat flux, and we gave that sum's delta function a Gaussian's standard deviation of 1.3 meV, which is four spacings of the lower half of the modes. The modes have Bose–Einstein statistics, and the structure is frozen at every temperature. Anharmonicity, the long free paths of sound waves, any electrons' heat and a film's interfaces are left out.", "known_error": "It usually reads low, and it failed its check on films. For about 55 bulk oxide glasses at room temperature, it gave a median 0.8 of the measured value, and 0.65 to 1.1 for eight in ten. About a quarter of those were measured as diffusivities, which we multiplied by our own heat capacities. For 19 oxide and nitride films the median was 0.8 too, but that range was 0.5 to 1.6, and it predicted the changes between one laboratory's films no better than assuming none. In–Zn and In–Ga–Zn oxides read 0.45 to 0.75, and no oxide of Hf or Zr could be checked. Other temperatures are nearly unchecked, and the cold values can be much lower still, as Si₃N₄'s was at 100 K.", "at_300_k_w_per_m_k": 0.749, "along_x_y_and_z_at_300_k_w_per_m_k": [0.802, 0.66, 0.786], "by_temperature_w_per_m_k": {"100 K": 0.349, "150 K": 0.493, "200 K": 0.605, "250 K": 0.688, "300 K": 0.749, "400 K": 0.83, "500 K": 0.877, "600 K": 0.906}}, "dielectric_response": {"method": "Perturbation theory in r²SCAN+rVV10 by our DFT code, on a shifted 2×2×2 mesh, with the ions' part from the harmonic modes at Γ. One soft mode can dominate that part in a cell.", "known_error": "These weren't themselves checked against measurements. In 356 oxide cells both constants were a median 2% above those of a method in VASP, whose static constant erred by about 25% against measured oxides. That one was 1.6 to 1.8 times too high for five of nine films with much La or Zr, and only 0.4 to 0.6 of the four highest measured constants, those of Nb₂O₅, SrTa₂O₆, LaLuO₃ and a bismuth borate.", "electronic_dielectric_constant": 3.5, "static_dielectric_constant": 12.4, "mean_born_charges_e": {"Al": 2.94, "Hf": 4.7, "O": -2.13, "Si": 3.47}}, "run_times": ["r²SCAN+rVV10 relaxation, perturbation theory with a field and Allen–Feldman sums in our DFT code (103 atoms): 654 s on 16 vCPUs (AMD EPYC)."]}